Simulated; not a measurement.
{"formula": "BaSrCu3AmO6", "space_group": "P4mm", "property": "relaxed structure and formation energy", "method": {"name": "r²SCAN", "program": "dft", "known_error": "On compounds of Pa to Cm in our tests, with or without rVV10, it missed over 50 measured formation enthalpies by 0.07 to 0.08 eV per atom and 147 volumes by 2.2% on average."}, "notes": ["DFT took every step of the relaxation. No distortion of lower symmetry was looked for, except any that an order of spins or orbitals brings, so the crystal may be unstable against one.", "The values with spin–orbit coupling rest on a further run, with no atom moved and the spins started along c. All the others leave it out. With Pa to Cm we haven't tested the coupling's effect on the formation energy against measurement, and it can differ much between functionals and between programs.", "The hull is built from a list of measured and predicted phases of these elements, in the same method. Most of those were relaxed by a learned potential and then loosely by DFT, which in a few left the potential's cell as it was.", "In our tests the cohesive energies of 22 transition metals missed by 0.4 eV per atom on average, and a compound carries its elements' errors in proportion.", "In our tests the cohesive energies of Th to Cm missed by up to 1 eV per atom.", "The density takes Am's mass number as 243.", "A label such as Cu1 counts that element's sites, in the structure's order.", "Our list of phases has no other structure of this formula, so none was compared.", "Nearly all the compounds of Am from which the hull is built are copies of like elements' compounds, so a missing competing phase is likelier than usual.", "r²SCAN binds monovalent Cu in oxides too weakly against divalent Cu and the metal, by about 0.1 eV for each Cu atom in our test against measurement. So it makes Cu₂O unstable against CuO and Cu, though the real one is stable.", "A partly filled 5f shell has several states in r²SCAN, and a calculation can end in one that is up to 0.1 eV per atom above the lowest, with another gap and another ranking of the magnetic orders. In our tests against measurement, r²SCAN bound trivalent americium too weakly, by about 0.8 eV for each Am atom, and tetravalent by 0.4. So it can make americium divalent where it really isn't.", "The moments on americium are the spins alone, without the orbital moment. In trivalent americium, the usual kind, the orbital moment cancels the spin, so americium may really have no moment.", "Americium has no stable isotope, so this crystal is radioactive.", "Without a U, r²SCAN can turn an insulating oxide or halide with moments into a metal.", "r²SCAN can give a metal moments that are too large, or that the real one lacks, and can choose the wrong order."], "caution": "Some of these results are doubtful; see the notes after them.", "values": {"formation_energy_eV_per_atom": -2.013, "energy_above_hull_meV_per_atom": 46, "cohesive_energy_eV_per_atom": 4.92, "band_gap_eV": 0.0, "states_at_fermi_level_per_eV_per_atom": 0.11, "unenhanced_sommerfeld_coefficient_mJ_per_K2_per_mol_of_atoms": 0.27, "density_g_per_cm3": 7.2, "volume_Å3_per_atom": 14.5, "magnetic_order": "antiferromagnetic", "kind_of_order_is_decided_in_this_method": true, "net_moment_μB_per_formula_unit": 0.0, "formation_energy_with_spin_orbit_eV_per_atom": -2.028, "band_gap_with_spin_orbit_eV": 0.0, "states_at_fermi_level_with_spin_orbit_per_eV_per_atom": 0.27, "dimensions_of_bonding": 3, "is_polar": true, "nearest_neighbours_Å": {"Cu–O": 1.79, "Am–O": 2.43, "Sr–O": 2.75, "Ba–O": 2.77}, "neighbours": {"Ba": "8 O (4 at 2.77 and 4 at 2.93 Å)", "Sr": "8 O (4 at 2.75 and 4 at 2.76 Å)", "Cu1": "2 O at 1.79 and 1.80 Å (180° apart)", "Cu2": "5 O (4 at 1.93 and 1 at 2.27 Å) [CuO₅ square pyramid]", "Cu3": "5 O (4 at 1.93 and 1 at 2.55 Å)", "Am": "8 O (4 at 2.43 and 4 at 2.45 Å) [AmO₈ cube]", "O1": "2 Cu at 1.80 and 2.55 Å and 4 Ba at 2.77 Å", "O2": "2 Cu at 1.79 and 2.27 Å (180° apart) and 4 Sr at 2.76 Å", "O3": "2 Cu at 1.93 Å (170° apart), 2 Am at 2.45 Å and 2 Sr at 2.75 Å", "O4": "2 Cu at 1.93 Å (170° apart), 2 Am at 2.43 Å and 2 Ba at 2.93 Å"}, "shortest_distances_of_other_pairs_Å": {"Cu–Am": 3.18, "Sr–Cu": 3.26, "Cu–Cu": 3.34, "Ba–Cu": 3.4, "Sr–Am": 3.5, "Ba–Am": 3.69, "Ba–Ba": 3.85, "Sr–Sr": 3.85, "Am–Am": 3.85}, "lowest_mixture_of_other_formulas": [{"formula": "BaAmO3", "space_group": "R-3c", "share_of_atoms": 0.417, "formation_energy_eV_per_atom": -3.08, "structure_is_by_analogy": true}, {"formula": "SrCuO2", "space_group": "Cmcm", "share_of_atoms": 0.333, "formation_energy_eV_per_atom": -1.941, "structure_is_from": "the Materials Project"}, {"formula": "CuO", "space_group": "C2/c", "share_of_atoms": 0.167, "formation_energy_eV_per_atom": -0.771, "structure_is_from": "the Materials Project"}, {"formula": "Cu", "share_of_atoms": 0.083}], "energy_above_that_mixture_meV_per_atom": 46}, "structure": {"cell": {"a": 3.848, "c": 11.754}, "sites": [["Ba", "1a", 0, 0, 0], ["Sr", "1a", 0, 0, 0.3883], ["Cu", "1b", 0.5, 0.5, 0.1959], ["Cu", "1b", 0.5, 0.5, 0.5417], ["Cu", "1b", 0.5, 0.5, 0.8261], ["Am", "1a", 0, 0, 0.6857], ["O", "1b", 0.5, 0.5, 0.0428], ["O", "1b", 0.5, 0.5, 0.3483], ["O", "2c", 0.5, 0, 0.556], ["O", "2c", 0.5, 0, 0.8124]], "relaxed_in": "r²SCAN", "before_relaxation": {"source": "a guess, made by putting other elements into another crystal's structure, with its cell estimated from like compounds, by learned potentials and a fit to DFT's volumes", "space_group": "P4mm", "cell": {"a": 3.829, "c": 11.802}, "sites": [["Ba", "1a", 0, 0, 0], ["Sr", "1a", 0, 0, 0.3906], ["Cu", "1b", 0.5, 0.5, 0.1949], ["Cu", "1b", 0.5, 0.5, 0.5436], ["Cu", "1b", 0.5, 0.5, 0.8312], ["Am", "1a", 0, 0, 0.6888], ["O", "1b", 0.5, 0.5, 0.0416], ["O", "1b", 0.5, 0.5, 0.3461], ["O", "2c", 0.5, 0, 0.5599], ["O", "2c", 0.5, 0, 0.8133]]}}, "notes_on_the_results": {"notes": ["Two compounds that might be among its lowest competing phases, Ba₈Sr₂Cu₁₅Am₅O₃₅ (structure by analogy, space group Pmm2, with 65 atoms in its primitive cell) and Ba₅Sr₂Cu₅Am₈O₂₅ (structure by analogy, space group Pbam, with 90 atoms in its primitive cell), went uncalculated, so the energy above the hull may be too low.", "The states at the Fermi level are averaged over about 0.1 eV. Its bands overlap so little that this average may be what gives it most of them, so they and the Sommerfeld coefficient are only rough.", "Through its 8 O, Ba shares faces with 4 Ba, 4 Cu and 1 Am, and corners with 4 Ba, 4 Cu and 4 Am. Through its 8 O, Sr shares faces with 4 Sr, 4 Cu and 1 Am, and corners with 4 Sr, 4 Cu and 4 Am. Through its 2 O, Cu1 shares corners with 4 Ba, 4 Sr and 2 Cu (Cu–O–Cu 180°). Through its 5 O, Cu2 shares faces with 4 Sr, edges with 4 Am, and corners with 5 Cu (Cu–O–Cu 170 to 180°). Through its 5 O, Cu3 shares faces with 4 Ba, edges with 4 Am, and corners with 5 Cu (Cu–O–Cu 170 to 180°). Through its 8 O, Am shares faces with 1 Ba and 1 Sr, edges with 8 Cu and 4 Am, and corners with 4 Ba and 4 Sr.", "The formation energy is relative to bcc Ba, fcc Sr (ferromagnetic in r²SCAN, unlike the real metal; the moments lower that metal by about 8 meV per Sr atom), fcc Cu, distorted double hcp Am (antiferromagnetic in r²SCAN, unlike the real metal) and O₂ molecules.", "The relaxed crystal is itself among the listed phases, one built by analogy with a form of BaSrSmCu₃O₆.", "Any gap is under 0.05 eV, as the valence and conduction bands touch or nearly do. r²SCAN puts the filled 5f levels of americium too high and the empty ones too low, which can close a gap.", "With spin–orbit coupling it has no gap, as the valence and conduction bands overlap by at least 0.15 eV. Without it there is none, as they touch."]}, "run_times": {"relaxation_and_ground_state": ["r²SCAN single point, 15 runs (spin-polarised): from 15 s (12 atoms, 50 k-points) to 67 s (12 atoms, 128 k-points, light settings) on 4 vCPUs (AMD EPYC), summing to 13 min.", "r²SCAN single point, 7 runs (spin-polarised): from 36 s (24 atoms, 72 k-points, light settings) to 3.8 min (12 atoms, 486 k-points) on 16 vCPUs (Intel Xeon), summing to 12 min.", "r²SCAN relaxation, 2 runs (spin-polarised, 8 steps): 3.0 min (24 atoms, 147 k-points) and 3.3 min (12 atoms, 256 k-points) on 16 vCPUs.", "r²SCAN single point with band energies, 2 runs (24 atoms, 243 k-points, spin-polarised): 1.9 min (bands at 112 k-points) and 2.9 min (bands at 11 k-points) on 16 vCPUs.", "r²SCAN single point with density of states (24 atoms, 64 k-points, 512-point k-mesh for the density of states, spin-polarised): 2.9 min on 16 vCPUs (Intel Xeon).", "r²SCAN+SOC single point with density of states (24 atoms, 64 k-points, 512-point k-mesh for the density of states): 9.1 min on 16 vCPUs (AMD EPYC).", "r²SCAN+SOC single point with band energies (24 atoms, 64 k-points, bands at 11 k-points): 9.4 min on 16 vCPUs (Intel Xeon).", "Together these used 13 vCPU-hours."]}}